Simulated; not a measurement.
{"material": "amorphous SiO₂/largely crystalline HfO₂ with an oxide layer of 75% B and 25% Hg", "family": "dipole layers between amorphous silica and largely crystalline hafnia", "design": {"dopant": "Hg", "codopant": "B", "share": 75}, "added_cations_1e14_per_cm2": {"B": 5.44, "Hg": 1.81}, "method": "Learned potentials made this structure. NEP89 quenched the two films, and PET-MAD relaxed them, and then, with every mass set to 25 u, melted the middle of the stack at 5000 K, held it at 3200 K for 4.5 ps, cooled it to 1400 K in 9 ps and then to 100 K, and relaxed it. r²SCAN at 500 eV (PAW, Γ point, dipole correction) then relaxed it for up to 12 steps, towards 0.12 eV/Å. Atoms tagged 0 stayed where the potentials put them, and those tagged 2 moved as one body. The undoped stacks' and crystalline oxides' values were calculated beforehand in the DFT code, with the same PAW files. A threshold shift is the vacuum step of a blank, which is the same stack with a layer of HfO₂, less this stack's.", "check_against_measurements": "This method missed its check: for six elements, differences between mean shifts were 0.32 V off, where 0.25 was allowed and predicting no change gives 0.44. That supports a large change's direction, and not its size. The other quantities are unchecked. No measured shift was compared for B. No measured shift was compared for Hg.", "limits": "There is no silicon channel, gate metal or fixed charge, and the layer was put at the interface by hand. The potentials have no explicit long-range electrostatics. PET-MAD's energies favour large dipoles more than r²SCAN's do, so it probably exaggerates differences between layers. The slab's free faces can set its gap. The melt's height is fixed by an assumed volume for each oxide, which the added thickness mostly repeats.", "note": "This is one small glass. Its step scatters from glass to glass by 0.6 to 1.2 V, depending on the layer, so only the mean of many is a prediction. A state's shares are as the DFT code divides it among the atoms, and another division would give other shares.", "zero_of_the_shifts": "The blank only adds HfO₂ to HfO₂, which should shift nothing, yet its vacuum step lies 0.26 ± 0.05 V from that of the stack with no layer, for an unknown cause. So the zero of these shifts is unsure by about that much, and those from the blank were mostly more negative than the measured ones.", "threshold_shift_of_all_cells_V": {"mean": -0.563, "standard_error": 0.1, "cells": 96, "mean_from_the_stack_with_no_layer": -0.303}, "r2SCAN": {"vacuum_step_hafnia_less_silica_eV": -0.654, "slab_gap_eV": 2.266, "highest_filled_state_shares": {"O": 0.95, "Si": 0.0, "Hf": 0.05, "Hg": 0.0, "B": 0.0}, "lowest_empty_state_shares": {"O": 0.48, "Si": 0.02, "Hf": 0.01, "Hg": 0.44, "B": 0.05}, "threshold_shift_V": -0.622, "largest_force_left_eV_per_angstrom": 0.065, "dopants": {"B": {"effective_coordination_number": 2.79, "oxygen_bond_angstrom": 1.35, "share_of_its_oxygens_on_Si": 0.53, "share_of_its_oxygens_on_Hf": 0.47}, "Hg": {"effective_coordination_number": 2.3, "oxygen_bond_angstrom": 2.084, "share_of_its_oxygens_on_Si": 0.25, "share_of_its_oxygens_on_Hf": 0.5}}, "Si_O_Si_bridges": 42, "oxygens_on_one_Si": 12, "O_O_bonds": 0}, "structure_from_the_learned_potentials": {"cell_angstrom": [10.5, 10.5, 29.0], "elements": "O O O O O O Si O Si Si Si O O O O O Si Si Si O O O O O O Si Si Si O O O Si O O O O Si O O O O Si O O O O Si Si O O Si Si O O Si O O O O O Si Si Si Si O O O Si O O O Si O O Hf O O Hf Hf Hf O O O Hf O O O O Hf O O O Hf O O Hf O O O O Hf O Hf O O Hf O O O O O O Hf Hf Hf O Hf Hf O O O Hf Hf O Hf O O O Hf O Hf O O O O O O O O Hf Hf O O Hf Hg O B O B O O O B B Hg O O O O O B O B", "tags": "0100011001001011101011011001110111101000011011110111000011000001101010102222111211211221221221212221112212222111221111111222111212112121212222111111111111111111111", "positions_angstrom": [[2.609, 7.785, 8.345], [3.836, 8.359, 11.727], [5.663, 5.964, 8.562], [4.306, 8.141, 6.397], [8.296, 1.01, 6.233], [7.694, 8.512, 12.062], [10.357, 4.655, 14.022], [8.242, 5.737, 7.557], [5.286, 4.387, 8.496], [1.084, 5.718, 11.264], [10.488, 8.053, 6.511], [6.395, 3.799, 7.486], [2.895, 0.6, 11.572], [2.153, 3.563, 5.777], [5.563, 3.909, 10.002], [1.226, 9.685, 9.616], [3.603, 1.919, 10.893], [8.825, 5.439, 6.07], [1.239, 8.086, 9.209], [3.838, 4.085, 7.834], [4.858, 1.238, 10.155], [5.075, 5.818, 11.848], [0.274, 1.742, 6.067], [8.841, 4.082, 13.615], [3.528, 6.435, 16.414], [6.728, 1.001, 6.564], [0.624, 3.317, 6.311], [3.912, 7.415, 15.244], [7.83, 7.366, 9.716], [1.529, 8.998, 12.496], [6.477, 1.127, 8.192], [5.738, 0.231, 9.295], [2.661, 5.848, 11.526], [6.772, 9.886, 10.166], [4.234, 3.074, 11.924], [6.797, 8.0, 7.581], [1.031, 3.106, 9.465], [1.538, 8.068, 5.993], [9.853, 0.628, 8.261], [2.889, 5.972, 6.322], [6.051, 10.086, 6.14], [3.798, 6.767, 12.204], [0.264, 1.761, 10.143], [4.785, 4.361, 5.417], [2.967, 8.791, 15.454], [2.583, 2.646, 9.821], [3.016, 9.668, 12.356], [10.426, 0.192, 9.679], [9.567, 6.902, 5.773], [0.704, 4.412, 10.372], [8.363, 7.687, 13.259], [7.932, 8.828, 10.506], [9.976, 4.324, 5.741], [4.895, 9.647, 8.461], [7.15, 6.618, 8.374], [6.222, 2.207, 5.58], [3.557, 6.784, 13.802], [0.808, 7.095, 10.432], [7.487, 4.775, 5.308], [0.604, 3.731, 7.865], [3.409, 4.463, 6.3], [5.507, 8.925, 7.143], [6.265, 3.812, 5.866], [5.384, 4.23, 11.586], [5.432, 7.962, 15.197], [0.049, 7.833, 8.163], [0.676, 3.155, 14.067], [2.859, 7.511, 6.761], [0.378, 5.495, 12.721], [9.984, 9.557, 6.162], [8.694, 1.864, 17.774], [9.77, 0.587, 6.654], [8.814, 3.578, 21.678], [1.821, 8.829, 21.685], [7.064, 10.243, 22.164], [3.564, 1.183, 23.692], [0.069, 2.162, 19.662], [1.014, 9.417, 16.268], [1.678, 3.301, 19.534], [5.316, 2.33, 23.266], [3.346, 0.572, 15.947], [7.964, 6.135, 12.93], [3.57, 8.874, 23.643], [8.729, 8.753, 19.536], [8.031, 0.482, 13.837], [1.817, 6.108, 21.876], [7.067, 6.434, 23.688], [0.053, 4.687, 20.042], [7.066, 4.993, 22.162], [1.817, 3.58, 21.681], [6.989, 6.717, 16.505], [5.319, 3.576, 21.679], [3.566, 10.242, 22.167], [7.136, 4.776, 20.044], [8.816, 8.827, 21.682], [8.965, 3.32, 19.529], [0.068, 6.434, 23.69], [5.315, 0.856, 21.878], [7.066, 1.184, 23.688], [0.192, 7.754, 16.515], [7.273, 5.906, 18.325], [0.459, 9.915, 14.352], [8.815, 2.331, 23.263], [3.568, 3.625, 23.637], [3.47, 4.728, 20.022], [1.818, 7.578, 23.268], [1.817, 0.857, 21.877], [0.066, 1.185, 23.69], [3.568, 6.432, 23.688], [2.089, 9.793, 17.951], [8.865, 4.645, 17.908], [5.302, 5.031, 18.214], [0.066, 10.244, 22.166], [3.567, 4.993, 22.162], [0.037, 5.971, 17.519], [10.379, 0.568, 16.643], [3.584, 0.84, 18.187], [5.27, 3.437, 19.534], [3.531, 2.213, 19.754], [3.55, 10.041, 20.035], [3.811, 7.532, 19.358], [5.317, 7.58, 23.264], [1.816, 2.33, 23.266], [0.066, 8.875, 23.641], [3.312, 5.877, 18.319], [1.475, 6.982, 18.693], [7.053, 2.3, 19.69], [8.816, 0.854, 21.875], [1.921, 8.681, 19.591], [5.315, 8.828, 21.679], [5.302, 8.811, 19.613], [0.07, 9.473, 19.986], [5.317, 6.105, 21.873], [2.122, 2.177, 17.749], [7.064, 8.876, 23.638], [5.252, 2.089, 17.916], [7.066, 3.627, 23.64], [6.857, 0.617, 16.065], [0.063, 3.626, 23.637], [0.066, 4.994, 22.163], [8.817, 7.58, 23.267], [8.817, 6.106, 21.876], [9.145, 7.054, 18.622], [6.867, 0.889, 18.259], [9.758, 1.613, 13.922], [9.31, 9.748, 10.413], [7.831, 4.781, 12.976], [8.662, 10.054, 17.96], [0.45, 8.99, 13.348], [3.758, 10.166, 13.725], [1.672, 4.666, 17.875], [9.95, 8.062, 13.208], [3.447, 10.108, 15.053], [6.718, 7.543, 15.495], [1.475, 2.75, 15.968], [5.277, 10.01, 18.036], [7.724, 8.055, 14.687], [7.058, 10.083, 20.005], [6.793, 4.052, 12.418], [6.852, 7.581, 19.394], [9.348, 0.693, 17.487], [10.494, 5.272, 15.479], [7.419, 0.518, 14.963]]}, "structure_after_r2SCAN": {"cell_angstrom": [10.5, 10.5, 29.0], "elements": "O O O O O O Si O Si Si Si O O O O O Si Si Si O O O O O O Si Si Si O O O Si O O O O Si O O O O Si O O O O Si Si O O Si Si O O Si O O O O O Si Si Si Si O O O Si O O O Si O O Hf O O Hf Hf Hf O O O Hf O O O O Hf O O O Hf O O Hf O O O O Hf O Hf O O Hf O O O O O O Hf Hf Hf O Hf Hf O O O Hf Hf O Hf O O O Hf O Hf O O O O O O O O Hf Hf O O Hf Hg O B O B O O O B B Hg O O O O O B O B", "tags": "0100011001001011101011011001110111101000011011110111000011000001101010102222111211211221221221212221112212222111221111111222111212112121212222111111111111111111111", "positions_angstrom": [[2.609, 7.785, 8.345], [3.804, 8.29, 11.653], [5.663, 5.964, 8.562], [4.306, 8.141, 6.397], [8.296, 1.01, 6.233], [7.641, 8.473, 12.042], [10.34, 4.532, 13.918], [8.242, 5.737, 7.557], [5.286, 4.387, 8.496], [1.082, 5.675, 11.214], [10.488, 8.053, 6.511], [6.395, 3.799, 7.486], [2.861, 0.545, 11.528], [2.153, 3.563, 5.777], [5.541, 3.883, 9.989], [1.215, 9.674, 9.599], [3.566, 1.876, 10.874], [8.825, 5.439, 6.07], [1.237, 8.074, 9.21], [3.838, 4.085, 7.834], [4.841, 1.219, 10.149], [5.061, 5.765, 11.855], [0.274, 1.742, 6.067], [8.851, 3.974, 13.431], [3.411, 6.286, 16.303], [6.728, 1.001, 6.564], [0.624, 3.317, 6.311], [3.793, 7.278, 15.143], [7.834, 7.362, 9.705], [1.481, 8.92, 12.387], [6.477, 1.127, 8.192], [5.738, 0.229, 9.294], [2.677, 5.771, 11.358], [6.783, 9.895, 10.158], [4.182, 3.034, 11.903], [6.797, 8.0, 7.581], [1.006, 3.077, 9.456], [1.538, 8.068, 5.993], [9.853, 0.628, 8.261], [2.889, 5.972, 6.322], [6.051, 10.086, 6.14], [3.754, 6.699, 12.126], [0.244, 1.742, 10.154], [4.785, 4.361, 5.417], [2.855, 8.652, 15.374], [2.558, 2.616, 9.801], [2.969, 9.591, 12.283], [10.416, 0.179, 9.681], [9.567, 6.902, 5.773], [0.651, 4.382, 10.338], [8.316, 7.582, 13.192], [7.923, 8.818, 10.504], [9.976, 4.324, 5.741], [4.895, 9.647, 8.461], [7.15, 6.618, 8.374], [6.222, 2.207, 5.58], [3.388, 6.681, 13.696], [0.792, 7.068, 10.413], [7.487, 4.775, 5.308], [0.604, 3.731, 7.865], [3.409, 4.463, 6.3], [5.507, 8.925, 7.143], [6.265, 3.812, 5.866], [5.342, 4.176, 11.574], [5.324, 7.796, 15.044], [0.049, 7.833, 8.163], [0.65, 3.03, 13.952], [2.859, 7.511, 6.761], [0.436, 5.429, 12.69], [9.984, 9.557, 6.162], [8.483, 1.687, 17.635], [9.77, 0.587, 6.654], [8.598, 3.362, 21.558], [1.606, 8.613, 21.565], [6.849, 10.026, 22.044], [3.349, 0.967, 23.572], [-0.14, 1.977, 19.539], [0.856, 9.268, 16.162], [1.469, 3.118, 19.422], [5.1, 2.114, 23.146], [3.161, 0.438, 15.868], [7.948, 6.038, 12.811], [3.354, 8.658, 23.524], [8.518, 8.572, 19.41], [7.942, 0.42, 13.772], [1.602, 5.891, 21.756], [6.852, 6.217, 23.568], [-0.153, 4.507, 19.901], [6.85, 4.776, 22.042], [1.601, 3.363, 21.561], [6.832, 6.502, 16.356], [5.104, 3.36, 21.56], [3.35, 10.026, 22.047], [6.931, 4.581, 19.911], [8.6, 8.611, 21.562], [8.755, 3.132, 19.401], [-0.148, 6.217, 23.57], [5.099, 0.639, 21.758], [6.851, 0.968, 23.568], [0.046, 7.608, 16.415], [7.075, 5.716, 18.193], [0.379, 9.815, 14.227], [8.6, 2.114, 23.143], [3.352, 3.409, 23.518], [3.264, 4.538, 19.894], [1.603, 7.362, 23.148], [1.601, 0.641, 21.757], [-0.15, 0.969, 23.57], [3.353, 6.215, 23.568], [1.884, 9.613, 17.849], [8.672, 4.463, 17.781], [5.104, 4.834, 18.092], [-0.149, 10.028, 22.046], [3.351, 4.776, 22.042], [-0.149, 5.8, 17.43], [10.167, 0.393, 16.503], [3.384, 0.655, 18.107], [5.067, 3.251, 19.414], [3.327, 2.019, 19.662], [3.341, 9.841, 19.92], [3.613, 7.349, 19.218], [5.102, 7.363, 23.144], [1.601, 2.114, 23.146], [-0.15, 8.659, 23.521], [3.127, 5.691, 18.196], [1.286, 6.779, 18.597], [6.852, 2.106, 19.571], [8.601, 0.638, 21.756], [1.716, 8.486, 19.479], [5.099, 8.611, 21.559], [5.098, 8.622, 19.496], [-0.139, 9.267, 19.861], [5.102, 5.888, 21.753], [1.92, 1.983, 17.653], [6.848, 8.66, 23.518], [5.044, 1.911, 17.81], [6.851, 3.41, 23.52], [6.652, 0.426, 15.936], [-0.152, 3.41, 23.517], [-0.149, 4.778, 22.043], [8.602, 7.363, 23.147], [8.602, 5.89, 21.756], [8.941, 6.875, 18.502], [6.659, 0.706, 18.142], [9.713, 1.483, 13.866], [9.307, 9.733, 10.424], [7.817, 4.686, 12.866], [8.466, 9.874, 17.84], [0.389, 8.895, 13.224], [3.679, 10.048, 13.673], [1.492, 4.478, 17.743], [9.903, 7.95, 13.096], [3.313, 9.97, 14.986], [6.602, 7.365, 15.37], [1.379, 2.607, 15.861], [5.066, 9.829, 17.92], [7.646, 7.897, 14.617], [6.846, 9.889, 19.88], [6.752, 3.959, 12.374], [6.638, 7.398, 19.227], [9.137, 0.515, 17.352], [10.377, 5.114, 15.388], [7.278, 0.4, 14.864]]}, "run_times": ["melt and quench of 2 cells with the learned potential PET-MAD, 64 runs (163 atoms): 2,008 to 6,392 s each on 4 vCPUs (AMD EPYC, Intel Xeon).", "r²SCAN relaxation, 120 runs (163 atoms): 135 to 1,587 s each on 16 vCPUs (AMD EPYC, Intel Xeon).", "HSE06 single point, 3 runs (163 atoms): 745 to 1,022 s each on 16 vCPUs (Intel Xeon)."]}